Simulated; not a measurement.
{"formula": "Ba2HfSeS3", "space_group": "Immm", "property": "electric field gradients and quadrupole couplings", "method": {"name": "r²SCAN+rVV10", "program": "dft", "known_error": "In our tests on 74 crystals, 83 quadrupole couplings of various elements lay typically 10% from the measured ones, and within 25% four times in five, though small ones can be far off."}, "notes": ["The gradients are for atoms at rest. Vzz is the tensor's principal value of largest size. A coupling is the size of eQVzz/h, for the isotope's tabulated quadrupole moment Q (Stone, IAEA, INDC(NDS)-0833, 2021). A site's number counts its element's sites in the structure's order.", "Spin–orbit coupling is left out, which can move the gradients at and beside Hf. In our tests it moved some heavy elements' by next to nothing, and Bi's in Bi₂Se₃ by over half."], "caution": "Some of these results are doubtful; see the notes after them.", "values": {"sites": {"Ba": {"Vzz_1e21_V_per_m2": -5.88, "asymmetry": 0.03, "isotope": "137Ba", "quadrupole_coupling_size_MHz": 33.6, "highest_NQR_line_MHz": 16.8}, "Hf": {"Vzz_1e21_V_per_m2": 9.58, "asymmetry": 0.33, "isotope": "177Hf", "quadrupole_coupling_size_MHz": 780, "highest_NQR_line_MHz": 165}, "Se": {"Vzz_1e21_V_per_m2": -3.03, "asymmetry": 0.82}, "S1": {"Vzz_1e21_V_per_m2": -1.68, "asymmetry": 0.39, "Vzz_axis": "along c", "isotope": "33S", "quadrupole_coupling_size_MHz": 2.82, "highest_NQR_line_MHz": 1.45}, "S2": {"Vzz_1e21_V_per_m2": 0.75, "asymmetry": 0.66, "Vzz_axis": "along b", "isotope": "33S", "quadrupole_coupling_size_MHz": 1.26, "highest_NQR_line_MHz": 0.676}}}, "structure": {"cell": {"a": 4.929, "b": 5.123, "c": 15.747}, "sites": [["Ba", "4i", 0, 0, 0.3562], ["Hf", "2a", 0, 0, 0], ["Se", "2d", 0.5, 0, 0.5], ["S", "2b", 0, 0.5, 0.5], ["S", "4i", 0, 0, 0.1624]], "relaxed_in": "r²SCAN+rVV10", "starting_structure": "a calculated one from the Alexandria database"}, "ground_state": {"method": "r²SCAN+rVV10", "program": "dft", "energy_above_hull_meV_per_atom": 79, "magnetic_order": "none"}, "notes_on_the_results": {"notes": ["By Löwdin's projections, S1's p orbital along the axis of Vzz holds 1.62 electrons, and the two across it 1.56 each on average; S2's p orbital along the axis of Vzz holds 1.62 electrons, and the two across it 1.61 each on average. These counts move charge from anions to cations, so they compare only between sites with like neighbours, and to about 0.03 electron. In our tests an imbalance of under 0.2 electron followed the gradient poorly.", "Where the asymmetry is near 1, Vzz's sign and axis say little.", "The remaining notes are on the crystal's structure and ground state.", "At its size, the gap in r²SCAN+rVV10 is typically 20 to 40% too narrow, by our tests, and can be under half the real one."]}, "run_times": {"this_property": ["r²SCAN+rVV10 single point with electric field gradients (7 atoms, 240 k-points): 15 s on 4 vCPUs (AMD EPYC).", "r²SCAN+rVV10 single point (7 atoms, 240 k-points): 20 s on 4 vCPUs (AMD EPYC).", "Together these used 2.3 vCPU-minutes."]}}